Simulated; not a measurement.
{"formula": "Na5TcO4F2", "space_group": "Amm2", "property": "a calculation that gave no result", "of": {"calculation": "magnetocrystalline anisotropy", "settings": {"functional": "r2SCAN", "self-consistent": false}}, "method": {"name": "magnetocrystalline anisotropy, for the crystal as relaxed in r²SCAN", "program": "dft"}, "notes": ["The remaining notes are on the crystal's structure and ground state.", "r²SCAN can choose the wrong magnetic order, or give one to a crystal that really has none."], "caution": "The crystal's structure or ground state is in some doubt; see the notes after the results.", "structure": {"cell": {"a": 6.623, "b": 9.226, "c": 5.535}, "sites": [["Na", "2a", 0, 0, 0], ["Na", "8f", 0.2499, 0.1884, 0.4956], ["Tc", "2b", 0.5, 0, 0.0128], ["O", "4c", 0.2819, 0, 0.2173], ["O", "4e", 0.5, 0.16, 0.8168], ["F", "4d", 0, 0.1931, 0.7693]], "relaxed_in": "r²SCAN", "starting_structure": "a calculated one from the Alexandria database"}, "ground_state": {"method": "r²SCAN", "program": "dft", "energy_above_hull_meV_per_atom": 63, "magnetic_order": "antiferromagnetic"}, "notes_on_the_results": {"notes": ["The anisotropy is not settled, since second variation couldn't be solved, and self-consistent runs alone aren't made for an order of so low a symmetry. The finest k-mesh has 36 points, with a smearing of 0.05 eV.", "The remaining notes are on the crystal's structure and ground state.", "Without a U, the gap in r²SCAN of a compound with moments on an open d shell can be several times too narrow."]}, "run_times": {"this_calculation": ["r²SCAN single point with force-theorem magnetic anisotropy, stopped by an error (24 atoms, 36 k-points, spin-polarised): 93 s on 16 vCPUs (Intel Xeon).", "r²SCAN single point (24 atoms, 36 k-points, spin-polarised): 48 s on 16 vCPUs (Intel Xeon).", "pymatgen, Ewald sums of magnetic dipoles: 1 s on 4 vCPUs (AMD EPYC).", "Together these used 38 vCPU-minutes."]}}